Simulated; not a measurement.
{"material": "amorphous Zr₀.₉Sc₀.₁O₁.₉₅ on 4H-SiC", "family": "amorphous insulators on GaN and silicon carbide", "design": {"channel": "4H-SiC", "host": "Zr", "guest": "Sc", "share": 0.1, "nitrogen": 0}, "what": "one cell of amorphous Zr₀.₉Sc₀.₁O₁.₉₅", "formula": "Sc4Zr31O68", "method": "Quenched from the melt with the learned potential PET-MAD, which also gave the vibrations, and relaxed with its cell in r²SCAN (our DFT code). The gap with vibrations is from one snapshot, so its difference from the gap at rest is noisy. A gap is at Γ. It passes over one filled level for every 20 anions, and up to as many empty ones that are spread over fewer than ten atoms. The optical permittivity is from r²SCAN in VASP.", "check_against_measurements": {"summary": "Barriers for holes were compared with 18 photoemission values from three groups, mostly of simple oxides on GaN. A change of insulator within one group's values was 0.63 eV off, against 1.03 eV for predicting no change, but among the metal oxides alone it was hardly better than predicting no change. Barriers for electrons failed the same check (1.6 eV off, no better than no change), and oxynitrides, the interface's own dipole and the other properties are unchecked.", "properties": {"barrier for holes": {"bar": "missed, with an error in a change of 0.63 eV, where 0.5 was allowed and predicting no change gives 1.03", "least_change_taken_as_resolved": "0.65 eV"}}, "failed": {"barrier for electrons": "an error in a change of 1.63 eV, against a bar of 0.50 and 1.60 for predicting no change"}}, "known_limit": "Against 12 measured cases on GaN and SiC, ten of this method's conduction edges were within about 0.8 eV, as often high as low. MgO's was about 3 eV too low, and that of an oxide of Al and Ti 1.5 eV too high. So a change in the barrier for electrons between insulators was no better than predicting none.", "caveats": ["By our own rule, a cell is partly crystallised if its cations' strongest Bragg peak is over half a perfect crystal's. Glassy ones have 0.15 to 0.4 of it, and some lie between.", "The hybrid's gaps of these glasses can miss those of real films by about 2 eV either way. Silica's is 9.9 eV against a measured 8.9 (Afanas'ev and Stesmans, 2000), and MgO's barriers on GaN are 2.3 eV for holes and 0.1 for electrons, against a measured 1.2 and 2.8 (Supardan and colleagues, 2019)."], "quench_ps": 13.8, "partly_crystallised": false, "density_g_cm3": 5.029, "optical_permittivity_zz": 4.496, "gap_ev": {"r2scan": 4.108, "hse06": 5.179, "dielectric_dependent_pbe0": 5.684, "dielectric_dependent_pbe0_with_vibrations": 5.179}, "cations": {"Sc": {"anions_around": 6.25, "median_bond_angstrom": 2.135}, "Zr": {"anions_around": 6.452, "median_bond_angstrom": 2.118}}, "largest_force_left_ev_angstrom": 0.056, "structure_from_learned_potential": {"lattice_angstrom": [[11.104, 0.0, 0.0], [0.0, 11.104, 0.0], [0.0, 0.0, 11.104]], "sites_fractional": [["Sc", 0.6838, 0.1105, 0.0275], ["Zr", 0.7971, 0.6624, 0.684], ["O", 0.204, 0.7314, 0.3937], ["O", 0.1416, 0.2234, 0.2529], ["O", 0.6054, 0.4547, 0.0083], ["O", 0.955, 0.615, 0.7834], ["O", 0.0273, 0.2608, 0.0058], ["Zr", 0.0152, 0.1241, 0.1395], ["O", 0.8903, 0.514, 0.0921], ["O", 0.4454, 0.4973, 0.2432], ["Sc", 0.8503, 0.6856, 0.1498], ["O", 0.1582, 0.4753, 0.2493], ["Zr", 0.6321, 0.3384, 0.816], ["O", 0.9582, 0.0851, 0.3181], ["Zr", 0.8764, 0.3123, 0.5645], ["Zr", 0.6027, 0.834, 0.1006], ["Zr", 0.1384, 0.0568, 0.3735], ["O", 0.4358, 0.6096, 0.6381], ["O", 0.5473, 0.7005, 0.9816], ["O", 0.909, 0.3076, 0.1957], ["Zr", 0.7529, 0.3851, 0.1162], ["O", 0.931, 0.7025, 0.3006], ["Zr", 0.913, 0.2131, 0.8539], ["O", 0.6394, 0.9987, 0.2119], ["O", 0.5678, 0.1634, 0.3921], ["Zr", 0.4756, 0.0315, 0.2974], ["O", 0.196, 0.5986, 0.7486], ["O", 0.527, 0.9425, 0.4649], ["O", 0.6613, 0.2353, 0.1803], ["O", 0.4269, 0.1768, 0.1867], ["O", 0.3591, 0.3828, 0.0256], ["Sc", 0.6323, 0.1018, 0.5607], ["O", 0.4612, 0.4197, 0.7759], ["Zr", 0.8893, 0.9841, 0.5596], ["O", 0.5977, 0.765, 0.7178], ["Zr", 0.0931, 0.6803, 0.8954], ["Zr", 0.3806, 0.1995, 0.0024], ["O", 0.3702, 0.5826, 0.9077], ["O", 0.1267, 0.4996, 0.9642], ["O", 0.0395, 0.9967, 0.0074], ["O", 0.0563, 0.1108, 0.8086], ["Zr", 0.8978, 0.8896, 0.9415], ["Zr", 0.0455, 0.4974, 0.6688], ["O", 0.0224, 0.3316, 0.7495], ["O", 0.6732, 0.4429, 0.2686], ["O", 0.6782, 0.5301, 0.7744], ["Zr", 0.524, 0.7794, 0.5468], ["O", 0.6568, 0.6856, 0.2135], ["O", 0.5798, 0.2669, 0.6481], ["O", 0.2653, 0.2425, 0.8603], ["O", 0.3188, 0.0199, 0.4034], ["O", 0.8094, 0.0511, 0.8913], ["Zr", 0.2939, 0.6039, 0.3016], ["O", 0.8651, 0.5026, 0.6064], ["Zr", 0.7743, 0.1241, 0.2971], ["Zr", 0.2669, 0.6574, 0.577], ["O", 0.2282, 0.0197, 0.7006], ["O", 0.958, 0.1491, 0.5998], ["O", 0.5454, 0.428, 0.4593], ["Zr", 0.3675, 0.0137, 0.5863], ["O", 0.0392, 0.3877, 0.5042], ["O", 0.6717, 0.6685, 0.5096], ["Zr", 0.2744, 0.4322, 0.8577], ["O", 0.5417, 0.2049, 0.9249], ["O", 0.7772, 0.2504, 0.438], ["O", 0.3451, 0.823, 0.5958], ["O", 0.0815, 0.6372, 0.5572], ["O", 0.752, 0.0184, 0.6684], ["Zr", 0.1833, 0.3442, 0.3925], ["Zr", 0.2696, 0.8706, 0.1101], ["Zr", 0.521, 0.6141, 0.8007], ["O", 0.361, 0.3044, 0.4023], ["O", 0.7956, 0.8042, 0.815], ["O", 0.4507, 0.683, 0.4012], ["O", 0.984, 0.7345, 0.0272], ["O", 0.2359, 0.3866, 0.6724], ["O", 0.0581, 0.9295, 0.4782], ["O", 0.2249, 0.808, 0.9455], ["O", 0.7835, 0.8373, 0.0765], ["O", 0.7659, 0.2809, 0.9582], ["O", 0.317, 0.6855, 0.1425], ["Zr", 0.427, 0.3604, 0.5891], ["Zr", 0.0195, 0.754, 0.4392], ["Sc", 0.6554, 0.9311, 0.7937], ["Zr", 0.1647, 0.2071, 0.6848], ["O", 0.1559, 0.9684, 0.2112], ["O", 0.7914, 0.2851, 0.7319], ["O", 0.3566, 0.1942, 0.6205], ["O", 0.8408, 0.0869, 0.1226], ["O", 0.7629, 0.0082, 0.4395], ["O", 0.8842, 0.7911, 0.5698], ["Zr", 0.6038, 0.5837, 0.3638], ["Zr", 0.1658, 0.975, 0.8667], ["O", 0.2786, 0.5081, 0.4669], ["O", 0.435, 0.8932, 0.1769], ["Zr", 0.5211, 0.3195, 0.3041], ["O", 0.2949, 0.028, 0.0001], ["Zr", 0.4602, 0.5486, 0.0638], ["Zr", 0.0412, 0.4129, 0.1142], ["O", 0.0394, 0.8484, 0.8179], ["O", 0.5204, 0.0061, 0.683], ["O", 0.1633, 0.1878, 0.4962], ["O", 0.5966, 0.9578, 0.9645]]}, "structure_after_r2scan": {"lattice_angstrom": [[11.088, -0.027, 0.007], [-0.027, 10.801, -0.174], [0.007, -0.174, 11.295]], "sites_fractional": [["Sc", 0.6869, 0.1134, 0.0294], ["Zr", 0.7821, 0.6756, 0.6896], ["O", 0.1911, 0.726, 0.4035], ["O", 0.1439, 0.2113, 0.2669], ["O", 0.6013, 0.4502, 0.0106], ["O", 0.9404, 0.6217, 0.7889], ["O", 0.0449, 0.2779, 0.0135], ["Zr", 0.0123, 0.1392, 0.1434], ["O", 0.8899, 0.5309, 0.1004], ["O", 0.4439, 0.4959, 0.2404], ["Sc", 0.8588, 0.7074, 0.1519], ["O", 0.1634, 0.4688, 0.2616], ["Zr", 0.6568, 0.3464, 0.8305], ["O", 0.9538, 0.0823, 0.3128], ["Zr", 0.8113, 0.3164, 0.5653], ["Zr", 0.6004, 0.8296, 0.0968], ["Zr", 0.1275, 0.0411, 0.3587], ["O", 0.4276, 0.6169, 0.6498], ["O", 0.5292, 0.6907, 0.986], ["O", 0.9191, 0.3173, 0.1894], ["Zr", 0.7571, 0.3954, 0.1237], ["O", 0.9299, 0.7136, 0.3071], ["Zr", 0.9312, 0.2189, 0.8743], ["O", 0.6396, 0.9878, 0.213], ["O", 0.5805, 0.1574, 0.3816], ["Zr", 0.4729, 0.0248, 0.2919], ["O", 0.1811, 0.5734, 0.7469], ["O", 0.5117, 0.9387, 0.4569], ["O", 0.6686, 0.2377, 0.1792], ["O", 0.4362, 0.1759, 0.1822], ["O", 0.3451, 0.3709, 0.0223], ["Sc", 0.6083, 0.079, 0.5554], ["O", 0.4884, 0.407, 0.7687], ["Zr", 0.8824, 0.9948, 0.5849], ["O", 0.603, 0.7542, 0.7335], ["Zr", 0.093, 0.6842, 0.8904], ["Zr", 0.3907, 0.189, 0.0009], ["O", 0.3597, 0.5581, 0.8981], ["O", 0.1247, 0.5127, 0.9729], ["O", 0.0374, 0.0393, 0.984], ["O", 0.0268, 0.0993, 0.7683], ["Zr", 0.9029, 0.9031, 0.9374], ["Zr", 0.0148, 0.492, 0.6751], ["O", 0.0685, 0.3468, 0.784], ["O", 0.6713, 0.4552, 0.269], ["O", 0.6862, 0.5343, 0.7875], ["Zr", 0.5093, 0.7835, 0.5729], ["O", 0.6653, 0.701, 0.2191], ["O", 0.6409, 0.2799, 0.6343], ["O", 0.2576, 0.21, 0.8738], ["O", 0.308, 0.9934, 0.3747], ["O", 0.8068, 0.062, 0.8941], ["Zr", 0.2964, 0.6096, 0.3092], ["O", 0.8485, 0.503, 0.5927], ["Zr", 0.7703, 0.1155, 0.2999], ["Zr", 0.2532, 0.6453, 0.5846], ["O", 0.2318, 0.0432, 0.6956], ["O", 0.94, 0.1764, 0.5796], ["O", 0.5525, 0.4359, 0.4604], ["Zr", 0.3414, 0.01, 0.5578], ["O", 0.0736, 0.3661, 0.5401], ["O", 0.6628, 0.6827, 0.5185], ["Zr", 0.2509, 0.4032, 0.8536], ["O", 0.5527, 0.2033, 0.9182], ["O", 0.7833, 0.2732, 0.4022], ["O", 0.3218, 0.8208, 0.5905], ["O", 0.0679, 0.6288, 0.5665], ["O", 0.735, 0.0385, 0.6772], ["Zr", 0.198, 0.337, 0.401], ["Zr", 0.2635, 0.8618, 0.0993], ["Zr", 0.5151, 0.6025, 0.8086], ["O", 0.3722, 0.2981, 0.4016], ["O", 0.7986, 0.8267, 0.807], ["O", 0.446, 0.6881, 0.4043], ["O", 0.9976, 0.7552, 0.0301], ["O", 0.2795, 0.3402, 0.6712], ["O", 0.0464, 0.9373, 0.4862], ["O", 0.2304, 0.8123, 0.9287], ["O", 0.7787, 0.8334, 0.0539], ["O", 0.7762, 0.2869, 0.9704], ["O", 0.3015, 0.6746, 0.1419], ["Zr", 0.4532, 0.348, 0.591], ["Zr", 0.0102, 0.7541, 0.4526], ["Sc", 0.6464, 0.9378, 0.7984], ["Zr", 0.1269, 0.2109, 0.6558], ["O", 0.1377, 0.959, 0.192], ["O", 0.8336, 0.3193, 0.7601], ["O", 0.442, 0.1635, 0.5828], ["O", 0.8427, 0.0806, 0.1231], ["O", 0.7669, 0.0138, 0.4544], ["O", 0.8777, 0.7966, 0.5792], ["Zr", 0.6035, 0.6022, 0.365], ["Zr", 0.1731, 0.9983, 0.8603], ["O", 0.2806, 0.5064, 0.4678], ["O", 0.4303, 0.8866, 0.1676], ["Zr", 0.5324, 0.3204, 0.3037], ["O", 0.2985, 0.0219, 0.0027], ["Zr", 0.4419, 0.5347, 0.0609], ["Zr", 0.0474, 0.4363, 0.1201], ["O", 0.044, 0.8586, 0.8186], ["O", 0.5092, 0.9563, 0.6713], ["O", 0.1952, 0.1576, 0.4944], ["O", 0.5892, 0.9607, 0.9674]]}, "run_times": ["r²SCAN and HSE06 on the channel's crystal in our DFT code (8 atoms): 8 s on 16 vCPUs (Intel Xeon).", "melt, quench and vibrations of the glass with PET-MAD, 6 runs (103 atoms): 1,187 to 2,094 s each on 4 vCPUs (AMD EPYC, Intel Xeon).", "r²SCAN relaxation of the glass in our DFT code, 6 runs (103 atoms): 127 to 1,680 s each on 16 vCPUs (AMD EPYC, Intel Xeon).", "levels of the glass in our DFT code, once with HSE06 and twice with dielectric-dependent PBE0, 6 runs (103 atoms): 206 to 635 s each on 16 vCPUs (AMD EPYC, Intel Xeon).", "melt and quench of the insulator on the channel with PET-MAD, 10 runs (283 atoms): 1,147 to 2,979 s each on 16 vCPUs (AMD EPYC).", "r²SCAN relaxation of the stack in our DFT code, 10 runs (379 atoms): 227 to 601 s each on 16 vCPUs (Intel Xeon)."]}